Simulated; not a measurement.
{"formula": "PrNi2Ge2", "space_group": "I4/mmm", "property": "relaxed structure and formation energy", "method": {"name": "r²SCAN", "program": "our DFT code", "known_error": "On compounds of trivalent lanthanides with 4f in the core in our tests, it missed measured volumes by 1.5% and five formation enthalpies by 0.1 eV per atom on average. Its competing phases and elements may have used one too. Put on one zero, their energies agreed within 0.13 meV per atom in nine of ten, but about one magnetic run in fifty ended in another state."}, "notes": ["A learned potential took the relaxation's first steps, and DFT finished it. No distortion of lower symmetry was looked for, except any that an order of spins or orbitals brings, so the crystal may be unstable against one.", "The hull is built from a list of measured and predicted phases of these elements, in the same method. Most of those were relaxed by a learned potential and then loosely by DFT, which in a few left the potential's cell as it was.", "The states at the Fermi level are averaged over about 0.1 eV.", "The formation energy is relative to double hcp Pr, ferromagnetic fcc Ni and diamond Ge.", "Pr is calculated as trivalent, with its 4f electrons held in the core, so their moment and levels are left out. Its PAW file is pslibrary's, regenerated with an added f projector that was set by agreement with VASP.", "Holding 4f in the core leaves false steps in formation energy from one lanthanide to the next. The energy above the hull mostly cancels these steps. A frozen 4f shell overstates the lanthanides' contraction. In our r²SCAN tests against measured cells, insulators' volumes were typically 2% too large with Pr or Nd and 1 to 2% too small with Dy to Tm, against 0.5% too large with Y, La or Lu."], "structure": {"cell": {"a": 4.138, "c": 9.866}, "sites": [["Pr", "2a", 0, 0, 0], ["Ni", "4d", 0, 0.5, 0.25], ["Ge", "4e", 0, 0, 0.3659]], "relaxed_in": "r²SCAN", "before_relaxation": {"source": "a measured one from the Crystallography Open Database", "space_group": "I4/mmm", "cell": {"a": 4.13, "c": 9.83}, "sites": [["Pr", "2a", 0, 0, 0], ["Ni", "4d", 0, 0.5, 0.25], ["Ge", "4e", 0, 0, 0.369]]}}, "values": {"formation_energy_eV_per_atom": -0.701, "energy_above_hull_meV_per_atom": 0, "band_gap_eV": 0.0, "states_at_fermi_level_per_eV_per_atom": 0.68, "unenhanced_sommerfeld_coefficient_mJ_per_K2_per_mol_of_atoms": 1.61, "density_g_per_cm3": 7.93, "volume_Å3_per_atom": 16.89, "magnetic_order_without_4f_moments": "none", "dimensions_of_bonding": 3, "is_polar": false, "nearest_neighbours_Å": {"Ni–Ge": 2.36, "Pr–Ge": 3.21}, "neighbours": {"Pr": "8 Ge at 3.21 Å and 8 Ni at 3.22 Å [2 more Ge at 3.61 Å]", "Ni": "4 Ge at 2.36 Å, 4 Ni at 2.93 Å and 4 Pr at 3.22 Å", "Ge": "4 Ni at 2.36 Å, 1 Ge at 2.65 Å and 4 Pr at 3.21 Å [1 more Pr at 3.61 Å]"}, "lowest_mixture_of_other_formulas": [{"formula": "PrNi3Ge2", "space_group": "C2/m", "share_of_atoms": 0.6, "formation_energy_eV_per_atom": -0.567, "structure_is_from": "Alexandria"}, {"formula": "PrNiGe2", "space_group": "Cmcm", "share_of_atoms": 0.4, "formation_energy_eV_per_atom": -0.782, "structure_is_from": "the Materials Project"}], "energy_above_that_mixture_meV_per_atom": -48}, "measured": ["Measured at an unlisted temperature: a = 4.130 Å and c = 9.830 Å (Welter et al., Journal of Alloys and Compounds 329, 69, 2001; COD 1526936). The relaxed volume is 0.8% larger. In the measured cell, the relaxed fractional coordinates put every atom within 0.03 Å of its measured place.", "Measured: volume 16.77 Å³/atom (diffraction)."], "notes_on_the_results": {"notes": ["Another structure of this formula, one built by analogy with a form of PrPt₂Ge₂, in space group P4/nmm, lies 7 meV per atom above the crystal.", "The relaxed crystal is itself among the listed phases, one from the Materials Project, and the Materials Project or the COD lists a sample in its space group.", "No lower state came from starting with parallel or opposed spins. The first, coarse run had moments, which died in the relaxation."]}, "run_times": {"relaxation_and_ground_state": ["The learned potential PET-OMat, first guess at the structure, which DFT may not use (5 atoms): 9 s on 4 vCPUs (Intel Xeon).", "Our DFT code, r²SCAN single point, 13 runs: from 6 s (5 atoms, 432 k-points, light settings) to 25 s (10 atoms, 216 k-points, spin-polarised, light settings) on 4 vCPUs (AMD EPYC), summing to 2.9 min.", "Our DFT code, r²SCAN relaxation, 3 runs (5 atoms, 4 steps): from 16 s (1,125 k-points) to 32 s (512 k-points, spin-polarised) on 4 vCPUs (AMD EPYC), summing to 66 s.", "Our DFT code, r²SCAN single point with band energies (5 atoms, 512 k-points, bands at 284 k-points): 26 s on 4 vCPUs (AMD EPYC).", "Together these used 18 vCPU-minutes."]}}